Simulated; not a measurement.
{"formula": "Pb3Sn4S8", "space_group": "C2/m", "property": "orbital make-up of the electronic states", "method": {"name": "r²SCAN+rVV10, with Löwdin's projections of the states", "program": "our DFT code", "known_error": "In our tests on 61 crystals, our DFT code and VASP agreed within 0.05 eV on a centre and 1 point on a share nine times in ten, but another choice of orbitals often changes a share by 10 to 60% of itself, and typically moves a centre by 0.1 eV, or by 0.3 for an early metal's d and 0.7 for a metal's p."}, "notes": ["Our DFT code projects the states on free atoms' orbitals, made orthogonal by Löwdin's method, and our own script averages over energy, so counts and shares are approximate.", "A shell's centre is the mean energy of the middle 80% of its filled states, over all its element's atoms, and its marks are the means around their 10% and 90% points. Its count includes its share of the bonds, so a formally empty shell has one too.", "Energies are from the Fermi level, and states are counted down to −17 eV. A shell may have gaps between its marks, so its centre is a mean and needn't be a level. Weight in a distant band can pull a mark far out, and the centre too.", "Densities of states are of both spins, and are converged to about 5%, except beside narrow peaks and in dips. Those at the Fermi level are averaged over about 0.1 eV, so beside a steep edge they take in its tail.", "The rest of the states lies in shells that aren't named, such as most elements' outer s, or in no orbital, as between the atoms.", "These states are calculated without spin–orbit coupling, which would split Pb 6p and Sn 5p."], "caution": "The crystal's structure or ground state is in some doubt; see the notes after the results.", "values": {"filled_shells": {"Pb 6s": {"electrons_per_atom": 1.9, "centre_eV": -7.79, "lower_mark_eV": -10.4, "upper_mark_eV": -1.9}, "Pb 6p": {"electrons_per_atom": 1.5, "centre_eV": null, "lower_mark_eV": null, "upper_mark_eV": -2.1}, "Sn 5s": {"electrons_per_atom": 1.7, "centre_eV": -6.48, "lower_mark_eV": -10.6, "upper_mark_eV": -1.1}, "Sn 5p": {"electrons_per_atom": 1.7, "centre_eV": null, "lower_mark_eV": null, "upper_mark_eV": -2.3}, "S 3p": {"electrons_per_atom": 4.6, "centre_eV": -3.5, "lower_mark_eV": -6.7, "upper_mark_eV": -1.6}}, "states_at_the_fermi_level_per_eV_per_atom": 0.019, "mean_states_per_eV_per_atom_in_ranges_from_the_fermi_level": {"−1.5 to 0 eV": 0.25, "−0.3 to 0 eV": 0.021, "0 to 0.3 eV": 0.056, "0 to 1.5 eV": 0.21}, "shares_at_the_fermi_level_percent": {"S 3p": 48, "Sn 5s": 33, "Sn 5p": 6, "Pb 6p": 2, "the rest": 11}, "states_at_the_fermi_level_per_eV_per_atom_of_its_element": {"Pb 6s": 0.0, "Pb 6p": 0.001, "Sn 5s": 0.023, "Sn 5p": 0.004, "S 3p": 0.017}}, "structure": {"cell": {"a": 11.651, "b": 11.649, "c": 8.205, "beta": 134.77}, "sites": [["Pb", "2a", 0, 0, 0], ["Pb", "4f", 0.25, 0.25, 0.5], ["Sn", "2b", 0, 0.5, 0], ["Sn", "2d", 0, 0.5, 0.5], ["Sn", "4e", 0.25, 0.25, 0], ["S", "4g", 0, 0.2529, 0], ["S", "4h", 0, 0.2761, 0.5], ["S", "4i", 0.2774, 0, 0.0501], ["S", "4i", 0.2798, 0, 0.5048]], "relaxed_in": "r²SCAN+rVV10", "starting_structure": "a calculated one from the Alexandria database"}, "ground_state": {"method": "r²SCAN+rVV10", "program": "our DFT code", "energy_above_hull_meV_per_atom": 76, "magnetic_order": "none"}, "notes_on_the_results": {"notes": ["Part of Pb 6p lies far down, among the s bands, which pull its lower mark down to −13.6 eV, and can pull its centre too, which comes out at −5.22 eV, so neither is given as a value.", "Part of Sn 5p lies far down, among the s bands, which pull its lower mark down to −13.7 eV, and can pull its centre too, which comes out at −5.66 eV, so neither is given as a value.", "Within 1.5 eV of the Fermi level the density of states, per eV and atom and averaged over about 0.1 eV, is highest (0.50) at the upper end of that range. Within 1.5 eV of the Fermi level it is lowest (0.016) at −0.10 eV.", "The remaining notes are on the crystal's structure and ground state.", "The ground state's bands, in r²SCAN+rVV10, touch or overlap only slightly, and that functional can close a real gap."]}, "run_times": {"this_property": ["Our DFT code, r²SCAN+rVV10 single point with density of states (15 atoms, 5×5×5 k-mesh, 1,100-point k-mesh for the density of states): 74 s on 16 vCPUs (Intel Xeon)."]}}